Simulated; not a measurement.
{"formula": "Pb5Ge3O11", "space_group": "P3", "property": "relaxed structure and ground state", "method": {"name": "revPBE+D3", "program": "dft", "in_general": "The crystal is relaxed with density functional theory in a plane-wave PAW code, using revPBE+D3, with spin. That is revPBE, a GGA functional, with the D3(BJ) correction for dispersion forces. DFT starts from a learned potential's guess (PET-MAD or PET-OMat) where that lies near the starting structure, and from the starting structure too where the guess goes far. A few collinear magnetic orders are tried wherever a moment survives, and the relaxation keeps the starting symmetry unless such an order lowers it. All this is at 0 K, for perfectly ordered crystals, without zero-point energy, spin–orbit coupling or a Hubbard U.", "caveats": ["Spin–orbit coupling, which is left out, may narrow this gap. In our tests on 186 insulators with lead, pooled over methods from PBE and r²SCAN to hybrids and G₀W₀, it took 0.3 eV off the gap in the median, and up to 1.4."]}, "caution": "Some of these results are doubtful; see the notes after them.", "values": {"volume_Å3_per_atom": 17.66, "density_g_per_cm3": 7.08, "formation_energy_eV_per_atom": -1.387, "band_gap_eV": 2.5, "least_direct_gap_eV": 2.56, "magnetic_order": "none"}, "structure": {"cell": {"a": 10.371, "c": 10.806}, "sites": [["Pb", "1a", 0, 0, 0], ["Pb", "1a", 0, 0, 0.3264], ["Pb", "1a", 0, 0, 0.6521], ["Pb", "1b", "1/3", "2/3", 0.3243], ["Pb", "1b", "1/3", "2/3", 0.6628], ["Pb", "1b", "1/3", "2/3", 0.9891], ["Pb", "3d", 0.3956, 0.0648, 0.5078], ["Pb", "3d", 0.4048, 0.0743, 0.1466], ["Pb", "3d", 0.4116, 0.3337, 0.8351], ["Ge", "3d", 0.0557, 0.7114, 0.1723], ["Ge", "3d", 0.0527, 0.3254, 0.8298], ["Ge", "3d", 0.0593, 0.7066, 0.4753], ["O", "3d", 0.0179, 0.6154, 0.3228], ["O", "3d", 0.0772, 0.8341, 0.8517], ["O", "3d", 0.1534, 0.523, 0.8266], ["O", "3d", 0.1795, 0.433, 0.1627], ["O", "3d", 0.1758, 0.1599, 0.4893], ["O", "3d", 0.1873, 0.1489, 0.1629], ["O", "3d", 0.1931, 0.4522, 0.4809], ["O", "3d", 0.3, 0.0567, 0.6949], ["O", "3d", 0.3451, 0.0858, 0.9483], ["O", "3d", 0.4348, 0.4216, 0.0628], ["O", "3d", 0.4385, 0.4235, 0.5856]], "relaxed_in": "revPBE+D3", "starting_structure": "a measured one from the Crystallography Open Database", "before_relaxation": {"space_group": "P3", "cell": {"a": 10.229, "c": 10.663}, "sites": [["Pb", "1a", 0, 0, 0], ["Pb", "1a", 0, 0, 0.3237], ["Pb", "1a", 0, 0, 0.6526], ["Pb", "1b", "1/3", "2/3", 0.3255], ["Pb", "1b", "1/3", "2/3", 0.6631], ["Pb", "1b", "1/3", "2/3", 0.9866], ["Pb", "3d", 0.3967, 0.0619, 0.5056], ["Pb", "3d", 0.4098, 0.0801, 0.1395], ["Pb", "3d", 0.4155, 0.3394, 0.8396], ["Ge", "3d", 0.0526, 0.715, 0.1665], ["Ge", "3d", 0.0536, 0.3258, 0.8255], ["Ge", "3d", 0.0627, 0.7098, 0.4707], ["O", "3d", 0.0218, 0.6218, 0.3171], ["O", "3d", 0.0808, 0.8297, 0.8602], ["O", "3d", 0.1507, 0.5223, 0.8276], ["O", "3d", 0.1659, 0.4175, 0.1643], ["O", "3d", 0.1685, 0.1623, 0.491], ["O", "3d", 0.1873, 0.1429, 0.1617], ["O", "3d", 0.1933, 0.4562, 0.4816], ["O", "3d", 0.2938, 0.0454, 0.6898], ["O", "3d", 0.3482, 0.0913, 0.9431], ["O", "3d", 0.425, 0.4213, 0.0585], ["O", "3d", 0.4408, 0.4292, 0.5841]]}}, "measured": ["Measured at 298 K: a = 10.229 Å and c = 10.663 Å (Baikie et al., Acta Crystallographica B, 2010; COD 2104666). The relaxed volume is 4.2% larger. In the measured cell, the relaxed fractional coordinates put every atom within 0.16 Å of its measured place."], "notes_on_the_results": {"notes": ["Relaxed Pb₅Ge₃O₁₁: space group P3, 57 atoms in the primitive cell, 17.66 Å³ per atom, 7.08 g/cm³", "Neighbours: Pb1 has 6 O (3 at 2.50 and 3 at 2.75 Å) [3 more O at 3.28 Å]. Pb2 has 6 O (3 at 2.48 and 3 at 2.51 Å) [PbO₆ trigonal prism]. Pb3 has 6 O (3 at 2.48 and 3 at 2.90 Å) [3 more O at 3.10 Å]. Pb4 has 9 O (3 at 2.59, 3 at 2.76 and 3 at 3.04 Å). Pb5 has 6 O (3 at 2.46 and 3 at 2.77 Å) [3 more O at 3.32 Å]. Pb6 has 6 O (3 at 2.45 and 3 at 2.84 Å) [3 more O at 3.30 Å]. Pb7 has 4 O (1 at 2.24, 2 at 2.34 and 1 at 2.91 Å) [PbO₃ trigonal pyramid; 1 more O at 3.30 Å]. Pb8 has 4 O (3 at 2.25 to 2.37 and 1 at 2.73 Å) [PbO₄, all to one side, with angles of 76 to 161°; 1 more O at 3.23 Å]. Pb9 has 6 O (1 at 2.24 and 5 at 2.59 to 2.93 Å). Ge1, Ge2 and Ge3 have 4 O at 1.75 to 1.84 Å [GeO₄ tetrahedron, angles 102 to 115°]. O1 has 2 Ge at 1.84 Å (125° apart) and 1 Pb at 3.04 Å. O2, O9 and O11 have 1 Ge at 1.77 to 1.79 Å and 2 Pb (1 at 2.24 to 2.34 and 1 at 2.61 to 2.82 Å). O3 and O5 have 1 Ge at 1.75 to 1.78 Å and 3 Pb (2 at 2.45 to 2.48 and 1 at 2.80 to 2.91 Å). O4 and O8 have 1 Ge at 1.78 Å and 3 Pb (1 at 2.24 to 2.30 and 2 at 2.76 to 2.93 Å). O6 and O7 have 1 Ge at 1.76 to 1.80 Å and 3 Pb at 2.34 to 2.77 Å. O10 has 1 Ge at 1.77 Å and 2 Pb at 2.37 and 2.59 Å. The shortest Ge–Ge distance is 3.27 Å, Pb–Ge 3.46 Å and Pb–Pb 3.52 Å.", "DFT ends in this structure from a learned potential's guess, which lay near the starting structure.", "Formation energy: −1.387 eV per atom, from fcc Pb (space group Fm-3m), Ge (space group Fd-3m) and O₂ molecules.", "D3's coefficients for Pb aren't steady in this crystal. As its lengths go from 85% to 102%, their change moves D3's energy by 13.5 meV per atom, by the program s-dftd3. In our tests of HSE06+D3, crystals in which it moved by over 8 meV per atom typically came out 2% larger in volume than in r²SCAN+rVV10, and others 3% smaller. So this cell and its energy may be false.", "Magnetism: no moments survive from a start with parallel spins.", "Band gap (revPBE+D3): 2.50 eV, indirect, from A to L. The least direct gap is 2.56 eV, at a point near k = (0.17, 0, 0). Spin–orbit coupling, which is left out, may narrow this gap. In our tests on 186 insulators with lead, pooled over methods from PBE and r²SCAN to hybrids and G₀W₀, it took 0.3 eV off the gap in the median, and up to 1.4. Here k is in the reciprocal axes of the conventional cell."], "on_the_method": {"caveats": ["D3's coefficients for Pb aren't steady in this crystal. As its lengths go from 85% to 102%, their change moves D3's energy by 13.5 meV per atom, by the program s-dftd3. In our tests of HSE06+D3, crystals in which it moved by over 8 meV per atom typically came out 2% larger in volume than in r²SCAN+rVV10, and others 3% smaller. So this cell and its energy may be false.", "D3's coefficients change steeply with this crystal's size, which may have given it a false cell, energy, modulus or magnetic order."]}}, "run_times": {"this_calculation": ["The learned potential PET-MAD, first guess at the structure, which DFT may not use (57 atoms): 19 s on 4 vCPUs (Intel Xeon).", "revPBE+D3 single point (57 atoms, 12 k-points, spin-polarised): 16 s on 16 vCPUs (AMD EPYC).", "revPBE+D3 relaxation, 3 runs (57 atoms): from 26 s (12 k-points, 7 steps) to 33 s (4×4×4 k-mesh, 3 steps) on 16 vCPUs (AMD EPYC), summing to 87 s.", "revPBE+D3 single point with band energies, 3 runs (57 atoms, 12 k-points): from 54 s (bands at 14 k-points) to 1.9 min (bands at 56 k-points) on 16 vCPUs, summing to 3.8 min.", "s-dftd3, D3 dispersion energies at several volumes (57 atoms): 1 s on 4 vCPUs (Intel Xeon).", "Together these used 89 vCPU-minutes."]}}